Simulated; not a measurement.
{"formula": "TiO2", "space_group": "P4_2/mnm", "property": "point defect", "of": {"defect": "Rh on Ti's site"}, "method": {"name": "DD-RSH-CAM supercell at one k-point, with the atoms relaxed from where r²SCAN left them after a search in PBEsol, and corrected for its size", "program": "VASP 6.6.1, with our DFT code for the band gap and the permittivities, and pydefect 0.10.1 for the correction", "known_error": "Only four levels of V to Ni in semiconductors were checked, which were 0.5 eV from measured ones on average and up to 1.2; those tests had no relaxation in the hybrid and no 4d or 5d guest. This method failed a later check on impurities of many sorts, though it would have passed without the cases in Ge. It missed 6 of 24 measured levels, and we allowed at most a fifth. With each missed one put at a band edge, it was off by 19% of the gap on average, and a guess of mid-gap by 28%. That leaves out 82 more, which it hadn't settled or hadn't been run for. Of the 17 in hosts other than Ge it missed 3, and was off by 14%, against that guess's 25%."}, "notes": ["Charges from +3 to −3 were calculated, in a supercell of 78 atoms whose images lie 9.7 Å apart. There, at one mean-value k-point, away from Γ, VASP relaxed 30 defect structures with PBEsol, and then, with r²SCAN, the best at each charge that the defect held. A relaxation stops, often at its first step in the second functional, once it is predicted to gain under 4 meV more in the first or 8 meV in the second, and that gain is counted. One that runs out of steps may have up to 50 meV left. The size correction (after Kumagai and Oba) uses a static permittivity of over 200.", "Each charge's spin was chosen at a k-point that splits degenerate levels, and in PBEsol unless another came close there, so a higher one may be the true one. Only the nearest neighbours are listed, so longer bonds may be left out.", "The remaining notes are on the crystal's structure and ground state.", "A real form can lie above another if it is made at high pressure or temperature. DFT can also misrank two forms, as r²SCAN puts rutile above anatase, and hcp Co above bcc.", "The gap in r²SCAN is typically 20 to 30% too narrow, by our tests."], "caution": "Some of these results are doubtful; see the notes after them.", "structure": {"cell": {"a": 4.597, "c": 2.954}, "sites": [["Ti", "2a", 0, 0, 0], ["O", "4f", 0.3046, 0.3046, 0]], "relaxed_in": "r²SCAN", "starting_structure": "a measured one from the Crystallography Open Database"}, "values": {"host_band_gap_eV": 4.07, "stable_charges": [1, 0, -1, -2], "further_charges_may_be_stable": true, "transition_levels": [{"charges": "+1/0", "above_valence_band_eV": 0.89, "below_conduction_band_eV": 3.18}, {"charges": "0/-1", "above_valence_band_eV": 1.35, "below_conduction_band_eV": 2.72}, {"charges": "-1/-2", "above_valence_band_eV": 3.58, "below_conduction_band_eV": 0.49}], "capture_of_a_carrier": {"charge_before": 0, "captures": "electron", "zero_phonon_line_eV": 2.72, "relaxation_energy_eV": 0.76, "mean_phonon_energy_meV": 87, "huang_rhys_factor": 8.7, "classical_barrier_to_nonradiative_capture_eV": 1.27, "emission_peak_if_radiative_eV": 1.96, "emission_width_at_300_K_eV": 0.63}}, "ground_state": {"method": "r²SCAN", "program": "our DFT code", "energy_above_hull_meV_per_atom": 14, "magnetic_order": "none"}, "notes_on_the_results": {"notes": ["VASP then relaxed the perfect cell and six of the defect's structures in DD-RSH-CAM, on the same lattice. The perfect cell's atoms moved by up to 0.01 Å, which gained 0.06 eV, and the defect's structures were given the same moves beforehand. The valence-band top is the perfect cell's highest level, moved by r²SCAN's step from its k-point to the true top. The gap of 4.07 eV is DD-RSH-CAM's by our DFT code on r²SCAN's structure, plus the 0.02 eV by which relaxing widened it at the cell's k-point. DD-RSH-CAM's share of exact exchange falls from 100% at short range to 14% at long range, which is the inverse of the crystal's electronic permittivity, and is half way between at 0.3 Å. Where a band edge is made of d levels whose shell isn't full, DD-RSH-CAM's gap can be far too wide: by 1 to 3 eV in the monoxides from MnO to NiO (Liu et al., 2020, J. Phys.: Condens. Matter 32, 015502). In our tests it is 0.7 eV too wide in TiO₂, whose shell is empty, and in LiCoO₂, whose cobalt has no moment, it is 6.5 eV where HSE06 gives 4.2.", "The study in r²SCAN has these doubts. At a charge of +3, but for the move of the valence-band top to HSE06's, holes are bound hardly more deeply than in the perfect crystal, if at all, and may lie on the host. So that charge isn't counted. Whether a charge more positive than +1 is stable isn't known, since that turns on an energy that this method can't give. The hybrid started only from its structures, so a level beside a charge of +3 isn't settled here either.", "A charge of −3 isn't counted, since its last carriers may belong to the host, and stay near the defect only in so small a cell. But it may be a real state of the defect.", "With r²SCAN, VASP also ran the states that are stable or nearly so in a larger supercell, of 192 atoms whose images lie 13.0 Å apart, but at a charge of +3, a carrier that was held in the first cell didn't stay localised there. So they all keep the first cell's energies, of which that state's is less sure than usual.", "As the Fermi level rises through the gap, the defect's charge seems to go from +1 to 0, then −1, then −2, then −3. (+1/0) lies 0.89 eV above the valence-band top and 3.18 eV below the conduction-band bottom. (0/−1) lies 1.35 eV above the valence-band top and 2.72 eV below the conduction-band bottom. (−1/−2) lies 3.58 eV above the valence-band top and 0.49 eV below the conduction-band bottom. (−2/−3) isn't settled, and came out 4.05 eV above the valence-band top and 0.02 eV below the conduction-band bottom.", "Counting from the valence-band top, the study from r²SCAN's energies, in HSE06's gap of 3.4 eV, has (+3/+1) unsettled at 0.44 eV; (+1/0) at 1.05 eV; (0/−1) at 1.32 eV; (−1/−2) at 2.89 eV. That puts (+1/0) 2.34 eV, (0/−1) 2.06 eV and (−1/−2) 0.49 eV below HSE06's conduction-band bottom. Not all of that study's levels are settled.", "At a charge of −1, it has 6 O at 2.02 Å, where Ti had 6 O at 1.94 to 1.99 Å. At a charge of −2, with one unpaired electron and 65% of the atoms' spin on one Rh, it has 6 O at 2.06 to 2.13 Å, where Ti had 6 O at 1.94 to 1.99 Å. At a charge of 0, with one unpaired electron and 70% of the atoms' spin on one Rh, it has 6 O at 1.95 to 2.00 Å, where Ti had 6 O at 1.94 to 1.99 Å. At a charge of −3, it has 6 O at 2.04 Å, where Ti had 6 O at 1.94 to 1.99 Å. At a charge of +1, with two unpaired electrons and 55% of the atoms' spin on one Rh, it has 6 O at 1.92 to 1.95 Å, where Ti had 6 O at 1.94 to 1.99 Å.", "The defect's own relaxation in DD-RSH-CAM gained 0.15 eV at +3, 0.02 eV at +1, 0.01 eV at 0, 0.01 eV at −1, 0.11 eV at −2 and 0.05 eV at −3.", "At a charge of 0 the defect can capture an electron from the conduction-band bottom, which frees 2.72 eV. The atoms then move, by 0.9 amu^½ Å in mass-weighted distance, and give 0.76 eV to phonons, so the emission peaks at 1.96 eV. Of that relaxation, 0.31 eV is the correction for the cell's size, mostly for the ions' polarisation beyond it. The motion and its forces are only those within the cell. By the forces that set off that motion, the phonons' mean energy is 87 meV, and so the Huang–Rhys factor is 8.7. That makes the band 0.61 eV wide at half its height in the cold, and 0.63 eV at 300 K. The two states' parabolas cross 1.3 eV up, which is the classical barrier to capture without light. Any error in DD-RSH-CAM's gap passes into these energies. Stiff modes rule the phonons' mean energy, so the Huang–Rhys factor is a lower bound. This isn't the light of a transition within Rh's own d or f shells, which wasn't calculated. This hybrid's light wasn't checked against measurement.", "Where Rh has a partly filled d or f shell, its levels are less sure, since its starting structures and spins come from semilocal functionals, and a hybrid too can misplace such a shell. That near the conduction-band bottom, and at so high a charge, (−2/−3) may not lie in the gap at all, given the error of the correction for the cell's size.", "The functionals r²SCAN and DD-RSH-CAM agree that this defect can turn positive (a donor level) or negative (an acceptor level), and that it is stable at a charge of +1, 0, −1 and −2. A level counts here however deep it is, and needn't dope the crystal. Further charges may be stable in each. The defect has no settled list of charges in HSE06. Of the levels that can be compared, (+1/0) differs most: r²SCAN, HSE06 and DD-RSH-CAM put it 31%, 23% and 22% of the way up their gaps, and differ by 9% of the gap. Levels that aren't settled in HSE06 are left out of this comparison, and the functionals may differ more on those. These results aren't independent: each hybrid starts from r²SCAN's structures and spins and tries no other charge, and r²SCAN takes HSE06's band edges.", "Across a series of dopants on Ti's site in this crystal, r²SCAN, HSE06 and DD-RSH-CAM mostly agree on the trend of the levels that all three give as values. Among 10 dopants, 41 pairs of those levels have the same charges and lie at least 5% of the gap apart in some functional, and all three put 37 of these pairs in the same order. That leaves out any level that one of them doesn't settle, on which they may agree less. On whether a dopant can turn positive, negative, both or neither anywhere in the gap, they agree for 12 of the 13 whose stable charges all three give.", "The remaining notes are on the crystal's structure and ground state.", "The crystal lies 14 meV per atom above another structure of this formula, a measured one (COD 7206075) in space group I4_1/amd."]}, "run_times": {"this_property": ["Our DFT code, r²SCAN DFPT permittivity and Born charges with their ground state (6 atoms, 216 k-points, further k-points of its own for the field's response): 11 s on 4 vCPUs (AMD EPYC).", "Our DFT code, RPA@r²SCAN dielectric matrix at one q-point with its ground state (6 atoms, 8 k-points, 560 empty bands, 150 eV screening cutoff): 6 s on 4 vCPUs (AMD EPYC).", "Our DFT code, DD-RSH-CAM single point (6 atoms, 200 k-points): 11 s on 16 vCPUs (AMD EPYC).", "Our DFT code, DD-RSH-CAM's screened stand-in single point with band energies (6 atoms, 200 k-points, bands at 3 k-points): 23 s on 16 vCPUs (AMD EPYC).", "Our DFT code, r²SCAN single point (6 atoms, 144 k-points): 5 s on 4 vCPUs (AMD EPYC).", "Our DFT code, HSE06 single point with band energies (6 atoms, 200 k-points, bands at 3 k-points): 17 s on 16 vCPUs (AMD EPYC).", "Our DFT code, r²SCAN single point with band energies (6 atoms, 490 k-points, bands at 4 k-points): 9 s on 4 vCPUs (Intel Xeon).", "Our DFT code, r²SCAN DFPT Γ-point phonons, permittivity and Born charges with their ground state (6 atoms, 216 k-points, further k-points of its own for the field's response): 23 s on 4 vCPUs (AMD EPYC).", "Our DFT code, r²SCAN DFPT Γ-point phonons with their ground state (6 atoms, 882 k-points): 14 s on 16 vCPUs (AMD EPYC).", "pydefect, finite-size charge corrections, 45 runs: 1 to 4 s each on 4 vCPUs (AMD EPYC), summing to 1.8 min.", "Its runs, timed or not, include those on the perfect crystal, and the semilocal search for the defect's structures."]}}